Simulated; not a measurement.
{"formula": "PbVO3Cl", "space_group": "Pnma", "property": "effective masses", "method": {"name": "r²SCAN+rVV10 without spin–orbit coupling or phonons, as the bare bands' conductivity masses, averaged over each edge's carriers at 300 K", "program": "The DFT code and BoltzTraP2 26.3.1"}, "notes": ["The layers lie in the bc plane.", "A carrier's mass is the harmonic mean over directions.", "The distance to the next band is the least at one k-point, among the states within 0.1 eV of the edge.", "Spin–orbit coupling on its heavy atoms can change the masses markedly.", "Values are capped at 50 mₑ. A heavier mass is only rough, and the interpolation's noise can make it far too light.", "Coordinates of k are in the reciprocal axes of the conventional cell.", "The remaining notes are on the crystal's structure and ground state.", "In our tests on thirteen oxides of pentavalent V, the gap in r²SCAN was from 13% narrower than the measured one to 30% wider, and more often wider."], "caution": "Some of these results are doubtful; see the notes after them.", "structure": {"cell": {"a": 10.026, "b": 5.247, "c": 7.093}, "sites": [["Pb", "4c", 0.1743, 0.25, 0.1051], ["V", "4c", 0.0287, 0.25, 0.5684], ["O", "4c", 0.1405, 0.25, 0.7313], ["O", "8d", 0.0894, 0.0061, 0.3875], ["Cl", "4c", 0.3951, 0.25, 0.4461]], "relaxed_in": "r²SCAN+rVV10", "starting_structure": "a calculated one from the Materials Project"}, "values": {"electron_mass_mₑ": 3.9, "electron_masses_by_direction_mₑ": {"along b": 2.0, "along c": 3.8, "along a": "over 50"}, "electron_mass_within_layers_mₑ": 2.6, "electron_density_of_states_mass_mₑ": 7.3, "effective_density_of_conduction_states_at_300_K_per_cm3": 5e+20, "conduction_bottom_at": "zone-boundary point k = (0.5, 0, 0.5)", "distance_to_the_next_conduction_band_eV": 0.0, "hole_mass_mₑ": 2.9, "hole_masses_by_direction_mₑ": {"along c": 2.3, "along a": 3.3, "along b": 3.5}, "hole_mass_within_layers_mₑ": 2.8, "hole_density_of_states_mass_mₑ": 5.9, "effective_density_of_valence_states_at_300_K_per_cm3": 3.6e+20, "valence_top_at": "near k = (0.13, 0, 0)", "distance_to_the_next_valence_band_eV": 0.0}, "ground_state": {"method": "r²SCAN+rVV10", "program": "dft", "energy_above_hull_meV_per_atom": 0, "magnetic_order": "none"}, "notes_on_the_results": {"notes": ["Electrons, whose edge lies at the zone-boundary point k = (0.5, 0, 0.5): 2.04 mₑ along b, 3.79 along c and 150 along a, with a harmonic mean of 3.94. Within the layers the mass runs from 2.04 mₑ along b to 3.79 along c, with a harmonic mean of 2.65. Their density-of-states mass, with all bands and valleys, is 7.33 mₑ. Two bands meet at the edge, to within 5 meV."], "on_the_method": {"known_error": "We have no test on bands as narrow as its electrons', whose masses depend strongly on the functional, and whose real carriers often hop as small polarons, while in our tests the holes' masses of nine semiconductors were 13% off HSE06's."}}, "run_times": {"this_property": ["r²SCAN+rVV10 single point with band energies, 6 runs (24 atoms, 36 k-points): from 8 s (bands at 36 k-points) to 37 s (bands at 320 k-points) on 16 vCPUs (AMD EPYC), summing to 2.4 min.", "r²SCAN+rVV10 single point with band energies (24 atoms, 36 k-points, bands at 2 k-points): 13 s on 4 vCPUs (AMD EPYC).", "BoltzTraP2, band interpolation and Boltzmann transport (24 atoms, 9 bands, 489 irreducible k-points): 20 s on 4 vCPUs (AMD EPYC).", "Together these used 41 vCPU-minutes."]}}